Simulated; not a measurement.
{"material": "amorphous SiO₂/largely crystalline HfO₂ with an oxide layer of 50% Cs and 50% Te", "family": "dipole layers between amorphous silica and largely crystalline hafnia", "design": {"dopant": "Te", "codopant": "Cs", "share": 50}, "added_cations_1e14_per_cm2": {"Cs": 3.63, "Te": 3.63}, "method": "Learned potentials made this structure. NEP89 quenched the two films, and PET-MAD relaxed them, and then, with every mass set to 25 u, melted the middle of the stack at 5000 K, held it at 3200 K for 4.5 ps, cooled it to 1400 K in 9 ps and then to 100 K, and relaxed it. r²SCAN at 500 eV (PAW, Γ point, dipole correction) then relaxed it for up to 12 steps, towards 0.12 eV/Å. Atoms tagged 0 stayed where the potentials put them, and those tagged 2 moved as one body. The undoped stacks' and crystalline oxides' values were calculated beforehand in the DFT code, with the same PAW files. A threshold shift is the vacuum step of a blank, which is the same stack with a layer of HfO₂, less this stack's.", "check_against_measurements": "This method missed its check: for six elements, differences between mean shifts were 0.32 V off, where 0.25 was allowed and predicting no change gives 0.44. That supports a large change's direction, and not its size. The other quantities are unchecked. No measured shift was compared for Cs. No measured shift was compared for Te.", "limits": "There is no silicon channel, gate metal or fixed charge, and the layer was put at the interface by hand. The potentials have no explicit long-range electrostatics. PET-MAD's energies favour large dipoles more than r²SCAN's do, so it probably exaggerates differences between layers. The slab's free faces can set its gap. The melt's height is fixed by an assumed volume for each oxide, which the added thickness mostly repeats.", "note": "This is one small glass. Its step scatters from glass to glass by 0.6 to 1.2 V, depending on the layer, so only the mean of many is a prediction. A state's shares are as the DFT code divides it among the atoms, and another division would give other shares.", "zero_of_the_shifts": "The blank only adds HfO₂ to HfO₂, which should shift nothing, yet its vacuum step lies 0.26 ± 0.05 V from that of the stack with no layer, for an unknown cause. So the zero of these shifts is unsure by about that much, and those from the blank were mostly more negative than the measured ones.", "threshold_shift_of_all_cells_V": {"mean": -1.445, "standard_error": 0.093, "cells": 127, "mean_from_the_stack_with_no_layer": -1.183}, "r2SCAN": {"vacuum_step_hafnia_less_silica_eV": -1.564, "slab_gap_eV": 3.234, "highest_filled_state_shares": {"O": 0.92, "Si": 0.04, "Hf": 0.0, "Te": 0.0, "Cs": 0.03}, "lowest_empty_state_shares": {"O": 0.41, "Si": 0.0, "Hf": 0.12, "Te": 0.44, "Cs": 0.04}, "threshold_shift_V": 0.195, "largest_force_left_eV_per_angstrom": 0.089, "dopants": {"Cs": {"effective_coordination_number": 6.73, "oxygen_bond_angstrom": 3.1, "share_of_its_oxygens_on_Si": 0.55, "share_of_its_oxygens_on_Hf": 0.45}, "Te": {"effective_coordination_number": 3.56, "oxygen_bond_angstrom": 1.946, "share_of_its_oxygens_on_Si": 0.13, "share_of_its_oxygens_on_Hf": 0.87}}, "Si_O_Si_bridges": 47, "oxygens_on_one_Si": 3, "O_O_bonds": 0}, "structure_from_the_learned_potentials": {"cell_angstrom": [10.5, 10.5, 30.0], "elements": "O O Si O O O O Si Si O O Si O O O Si O O Si Si Si O O Si O O O Si O O Si Si O O O O O Si Si O O O Si Si O O Si O O Si O O O O O O O O O Si O Si Si O O O O Si Si O O Si Hf O O O Hf Hf O O O Hf O Hf O Hf Hf O O Hf Hf O O O O Hf O O O O Hf Hf O Hf Hf O O O O O O O O O Hf Hf Hf Hf O O O O O Hf O O Hf O O O O Hf O O O Hf Hf O O O Hf O O O O Te Cs O O Cs Cs O O O Te Te Cs Te O O O O", "tags": "100010111010110001101101111100110011101101010001000101011110010100001000112212121111212222222122211212122112112211121222122111111112122211221221111111111111111111", "positions_angstrom": [[10.204, 3.234, 9.677], [0.514, 7.755, 7.903], [7.578, 5.099, 5.942], [5.448, 2.96, 7.296], [9.472, 9.715, 12.837], [6.96, 9.418, 5.725], [0.296, 7.936, 14.26], [7.566, 2.845, 11.331], [2.623, 0.553, 9.336], [1.35, 4.02, 5.357], [1.66, 9.704, 12.981], [0.034, 3.964, 6.342], [1.291, 1.42, 9.286], [4.334, 10.158, 12.869], [3.249, 5.728, 5.588], [6.077, 6.374, 8.196], [7.47, 6.648, 5.368], [9.78, 5.865, 9.564], [10.266, 1.59, 9.742], [3.808, 7.034, 6.352], [5.373, 4.717, 10.597], [6.223, 3.725, 11.582], [5.039, 7.69, 5.523], [8.454, 0.101, 11.871], [0.609, 5.128, 11.584], [8.021, 10.083, 10.356], [7.244, 2.049, 9.942], [4.248, 6.819, 12.447], [6.71, 7.757, 7.629], [0.316, 5.029, 7.533], [6.854, 0.459, 9.652], [2.824, 0.272, 12.504], [4.504, 6.445, 7.726], [2.979, 3.756, 7.429], [9.687, 8.908, 16.744], [2.851, 0.189, 10.874], [7.854, 1.661, 12.425], [4.164, 3.02, 8.253], [9.926, 4.565, 10.55], [1.57, 7.757, 18.566], [4.05, 3.232, 5.105], [1.781, 6.382, 9.649], [5.555, 2.891, 5.69], [0.325, 8.789, 12.878], [9.461, 0.794, 8.536], [3.743, 1.508, 8.661], [9.966, 0.881, 7.006], [5.534, 10.414, 10.469], [0.534, 10.145, 6.694], [2.902, 4.169, 5.838], [2.411, 9.718, 8.433], [6.141, 5.896, 9.75], [6.595, 4.036, 5.178], [4.424, 5.427, 11.649], [0.008, 2.388, 6.73], [6.978, 9.839, 12.6], [5.09, 8.01, 11.715], [2.605, 6.932, 12.225], [0.352, 7.818, 11.555], [0.559, 6.25, 8.544], [9.084, 4.483, 5.776], [5.536, 9.581, 11.901], [1.488, 8.949, 7.347], [4.496, 3.834, 9.59], [8.576, 0.774, 6.196], [6.12, 1.372, 5.514], [6.996, 5.216, 7.477], [7.029, 0.372, 6.451], [1.363, 6.578, 11.235], [2.605, 8.134, 6.462], [6.599, 0.377, 8.075], [6.583, 7.89, 6.004], [3.94, 0.466, 20.811], [2.756, 9.224, 21.213], [6.427, 5.613, 24.887], [1.508, 0.365, 23.081], [6.634, 2.21, 19.281], [2.619, 9.112, 23.363], [9.067, 6.239, 18.782], [9.285, 3.863, 22.882], [0.107, 0.823, 18.82], [4.082, 3.901, 20.751], [2.317, 5.259, 17.466], [9.19, 3.788, 20.725], [3.985, 2.115, 24.851], [0.571, 5.837, 18.318], [0.032, 0.361, 24.468], [4.038, 0.366, 22.887], [9.233, 2.114, 24.842], [2.622, 2.114, 23.372], [7.869, 5.612, 23.359], [9.232, 5.617, 24.838], [6.428, 9.108, 24.888], [5.335, 9.889, 19.827], [1.176, 2.113, 24.895], [5.284, 0.359, 24.472], [4.035, 3.862, 22.888], [10.118, 9.084, 19.933], [5.112, 2.127, 17.883], [6.754, 3.86, 23.08], [3.976, 4.18, 17.539], [5.282, 7.36, 24.465], [0.468, 6.496, 20.436], [5.283, 3.861, 24.473], [7.871, 2.112, 23.365], [8.255, 5.555, 21.275], [2.938, 5.563, 21.233], [1.505, 3.863, 23.082], [5.211, 5.998, 17.072], [1.867, 10.313, 16.873], [9.282, 7.361, 22.876], [6.755, 0.361, 23.078], [2.881, 0.74, 19.065], [0.223, 3.97, 19.24], [0.506, 9.47, 18.097], [0.03, 3.862, 24.471], [7.159, 5.554, 18.221], [2.619, 5.614, 23.365], [1.175, 5.615, 24.889], [9.287, 0.366, 22.88], [5.35, 4.526, 19.275], [4.033, 7.36, 22.881], [6.428, 2.109, 24.891], [9.149, 0.362, 20.541], [7.934, 2.195, 21.188], [2.685, 2.118, 21.258], [1.317, 2.27, 19.599], [5.217, 2.089, 20.733], [10.442, 6.258, 16.4], [4.171, 7.386, 19.582], [2.933, 3.52, 19.235], [0.03, 7.362, 24.463], [8.014, 9.116, 21.256], [1.502, 7.363, 23.071], [3.985, 9.11, 24.838], [7.869, 9.111, 23.357], [9.048, 7.355, 20.575], [7.833, 0.687, 19.107], [6.753, 7.362, 23.07], [1.177, 9.109, 24.888], [2.334, 7.374, 20.488], [9.234, 9.113, 24.833], [3.983, 5.615, 24.843], [4.541, 4.101, 15.512], [4.618, 6.618, 13.986], [5.996, 5.365, 15.413], [5.73, 1.665, 14.421], [2.683, 2.47, 16.84], [2.618, 1.628, 13.273], [0.065, 1.315, 14.822], [2.091, 4.308, 14.024], [6.979, 7.34, 19.479], [7.021, 4.204, 16.651], [7.902, 3.775, 19.125], [5.628, 8.126, 20.543], [9.213, 7.448, 15.568], [2.89, 7.768, 15.782], [3.525, 0.852, 17.227], [7.631, 6.768, 16.606], [10.43, 2.077, 21.004], [8.663, 4.06, 11.43], [9.848, 1.027, 11.178]]}, "structure_after_r2SCAN": {"cell_angstrom": [10.5, 10.5, 30.0], "elements": "O O Si O O O O Si Si O O Si O O O Si O O Si Si Si O O Si O O O Si O O Si Si O O O O O Si Si O O O Si Si O O Si O O Si O O O O O O O O O Si O Si Si O O O O Si Si O O Si Hf O O O Hf Hf O O O Hf O Hf O Hf Hf O O Hf Hf O O O O Hf O O O O Hf Hf O Hf Hf O O O O O O O O O Hf Hf Hf Hf O O O O O Hf O O Hf O O O O Hf O O O Hf Hf O O O Hf O O O O Te Cs O O Cs Cs O O O Te Te Cs Te O O O O", "tags": "100010111010110001101101111100110011101101010001000101011110010100001000112212121111212222222122211212122112112211121222122111111112122211221221111111111111111111", "positions_angstrom": [[10.183, 3.259, 9.682], [0.514, 7.755, 7.903], [7.578, 5.099, 5.942], [5.448, 2.96, 7.296], [9.408, 9.757, 12.803], [6.96, 9.418, 5.725], [0.211, 7.99, 14.175], [7.51, 2.896, 11.299], [2.61, 0.564, 9.328], [1.35, 4.02, 5.357], [1.607, 9.79, 12.95], [0.034, 3.964, 6.342], [1.281, 1.44, 9.29], [4.288, 10.277, 12.89], [3.249, 5.728, 5.588], [6.077, 6.374, 8.196], [7.47, 6.648, 5.368], [9.748, 5.898, 9.528], [10.252, 1.611, 9.736], [3.808, 7.034, 6.352], [5.329, 4.76, 10.602], [6.156, 3.741, 11.581], [5.039, 7.69, 5.523], [8.39, 0.151, 11.855], [0.522, 5.207, 11.568], [7.973, 10.125, 10.346], [7.229, 2.107, 9.902], [4.166, 6.943, 12.39], [6.71, 7.757, 7.629], [0.316, 5.029, 7.533], [6.822, 0.516, 9.644], [2.776, 0.372, 12.488], [4.504, 6.445, 7.726], [2.979, 3.756, 7.429], [9.365, 9.26, 16.45], [2.833, 0.211, 10.869], [7.812, 1.72, 12.395], [4.164, 3.02, 8.253], [9.874, 4.604, 10.52], [1.147, 8.274, 18.355], [4.05, 3.232, 5.105], [1.769, 6.378, 9.644], [5.555, 2.891, 5.69], [0.283, 8.865, 12.814], [9.461, 0.794, 8.536], [3.743, 1.508, 8.661], [9.966, 0.881, 7.006], [5.496, 10.534, 10.481], [0.534, 10.145, 6.694], [2.902, 4.169, 5.838], [2.411, 9.718, 8.433], [6.132, 5.909, 9.753], [6.595, 4.036, 5.178], [4.442, 5.521, 11.683], [0.008, 2.388, 6.73], [6.92, 9.914, 12.597], [5.003, 8.135, 11.668], [2.537, 6.994, 12.168], [0.313, 7.912, 11.473], [0.559, 6.25, 8.544], [9.084, 4.483, 5.776], [5.472, 9.694, 11.902], [1.488, 8.949, 7.347], [4.461, 3.868, 9.59], [8.576, 0.774, 6.196], [6.12, 1.372, 5.514], [6.996, 5.216, 7.477], [7.029, 0.372, 6.451], [1.292, 6.64, 11.197], [2.605, 8.134, 6.462], [6.599, 0.377, 8.075], [6.583, 7.89, 6.004], [3.539, 1.019, 20.616], [2.331, 9.782, 21.016], [5.999, 6.177, 24.688], [1.08, 0.929, 22.882], [6.222, 2.816, 19.079], [2.191, 9.676, 23.164], [8.691, 6.799, 18.591], [8.857, 4.427, 22.683], [-0.302, 1.322, 18.609], [3.653, 4.44, 20.56], [1.97, 5.774, 17.28], [8.796, 4.344, 20.544], [3.556, 2.679, 24.652], [0.198, 6.33, 18.124], [-0.396, 0.926, 24.269], [3.61, 0.93, 22.688], [8.805, 2.679, 24.643], [2.194, 2.679, 23.173], [7.441, 6.176, 23.16], [8.804, 6.182, 24.639], [6.0, 9.672, 24.688], [4.925, 10.42, 19.643], [0.748, 2.677, 24.696], [4.855, 0.923, 24.273], [3.607, 4.426, 22.689], [9.67, 9.614, 19.681], [4.66, 2.633, 17.734], [6.326, 4.424, 22.881], [3.609, 4.66, 17.367], [4.854, 7.924, 24.266], [0.06, 7.049, 20.266], [4.855, 4.425, 24.274], [7.442, 2.676, 23.166], [7.824, 6.119, 21.08], [2.534, 6.127, 21.025], [1.077, 4.427, 22.883], [4.903, 6.383, 16.784], [1.469, 10.793, 16.681], [8.854, 7.926, 22.677], [6.327, 0.925, 22.879], [2.466, 1.248, 18.875], [-0.17, 4.507, 19.064], [0.081, 9.952, 17.854], [-0.398, 4.427, 24.272], [6.808, 6.089, 18.01], [2.191, 6.178, 23.166], [0.746, 6.179, 24.69], [8.858, 0.93, 22.681], [4.941, 5.049, 19.103], [3.605, 7.924, 22.682], [5.999, 2.673, 24.692], [8.716, 0.917, 20.292], [7.517, 2.753, 20.991], [2.258, 2.655, 21.062], [0.897, 2.781, 19.38], [4.801, 2.639, 20.532], [10.0, 6.524, 16.235], [3.738, 7.963, 19.33], [2.52, 4.041, 19.051], [-0.398, 7.926, 24.264], [7.589, 9.678, 21.042], [1.074, 7.927, 22.872], [3.557, 9.675, 24.638], [7.441, 9.676, 23.158], [8.644, 7.9, 20.372], [7.41, 1.284, 18.868], [6.325, 7.926, 22.871], [0.748, 9.674, 24.688], [1.921, 7.934, 20.294], [8.806, 9.677, 24.634], [3.555, 6.179, 24.644], [4.256, 4.362, 15.377], [4.449, 6.857, 13.968], [5.717, 5.588, 15.203], [5.655, 1.874, 14.428], [2.223, 2.957, 16.702], [2.541, 1.742, 13.22], [-0.125, 1.566, 14.463], [1.767, 4.586, 14.089], [6.55, 7.909, 19.216], [6.671, 4.569, 16.626], [7.518, 4.362, 18.995], [5.208, 8.656, 20.301], [8.928, 7.766, 15.311], [2.831, 8.315, 15.727], [3.102, 1.357, 17.043], [7.311, 7.16, 16.313], [10.008, 2.604, 20.784], [8.591, 4.126, 11.385], [9.812, 1.062, 11.172]]}, "run_times": ["melt and quench of 2 cells with the learned potential PET-MAD, 64 runs (162 atoms): 2,031 to 5,428 s each on 4 vCPUs (AMD EPYC, Intel Xeon).", "r²SCAN relaxation, 127 runs (162 atoms): 138 to 1,164 s each on 16 vCPUs (AMD EPYC, Intel Xeon).", "HSE06 single point, 4 runs (162 atoms): 661 to 1,314 s each on 16 vCPUs (AMD EPYC, Intel Xeon)."]}